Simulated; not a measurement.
{"formula": "BiTa(P2O7)2", "space_group": "P2_1/c", "property": "band gap under pressure", "method": {"name": "r²SCAN, from cells of slightly less and more volume with the shape and atoms relaxed, at 0 K", "program": "dft", "known_error": "In our tests of r²SCAN on nine mostly stiff crystals without moments, the gap's dE/d ln V was on average 1.0 eV from the measured one and its dE/dP 7 meV per GPa, though a soft crystal's error per GPa can be many times that."}, "notes": ["The slopes leave out spin–orbit coupling, which can change them."], "caution": "Some of these results are doubtful; see the notes after them.", "values": {"gap_slope_with_pressure_meV_per_GPa": null, "gap_slope_with_log_volume_eV": null, "least_direct_gap_slope_with_log_volume_eV": null, "hydrostatic_bulk_modulus_GPa": 102}, "structure": {"cell": {"a": 8.607, "b": 8.44, "c": 8.457, "beta": 91.13}, "sites": [["Bi", "2a", 0, 0, 0], ["Ta", "2d", 0.5, 0, 0.5], ["P", "4e", 0.1285, 0.0876, 0.6009], ["P", "4e", 0.4117, 0.6162, 0.6134], ["O", "2b", 0.5, 0, 0], ["O", "2c", 0, 0, 0.5], ["O", "4e", 0.1041, 0.2374, 0.0873], ["O", "4e", 0.1312, 0.0211, 0.7652], ["O", "4e", 0.2407, 0.605, 0.5915], ["O", "4e", 0.2797, 0.0373, 0.5165], ["O", "4e", 0.4689, 0.5714, 0.7801], ["O", "4e", 0.4759, 0.7195, 0.0752]], "relaxed_in": "r²SCAN", "starting_structure": "a calculated one from the Materials Project"}, "ground_state": {"method": "r²SCAN", "program": "dft", "energy_above_hull_meV_per_atom": 23, "band_gap_eV": 3.59, "band_gap_with_spin_orbit_eV": 3.51, "magnetic_order": "none"}, "notes_on_the_results": {"notes": ["With 2% less and more volume (steps of 0.02 in ln V), and the shape and atoms relaxed, the pressure changes by +2.03 and −2.04 GPa, which is a bulk modulus of 102 GPa. Each 1% of volume changes a by 0.33%, b by 0.33% and c by 0.33%, and the angles too.", "The r²SCAN gap changes by +10 meV when squeezed and by −30 meV when stretched. Those make no single slope. The squeezed side alone gives a dE/d ln V of −0.48 eV and the stretched side −1.51, and neither counts as a result.", "The least direct gap changes by +5 meV when squeezed and by −42 meV when stretched. Those make no single slope. The squeezed side alone gives a dE/d ln V of −0.27 eV and the stretched side −2.09, and neither counts as a result.", "Its elastic constants didn't settle whether the structure is mechanically stable, and these results are for it with its symmetry kept.", "The remaining notes are on the crystal's structure and ground state.", "Without spin–orbit coupling, a wide gap in r²SCAN of an oxide of Bi is typically within about 10% of the measured edge of absorption."]}, "run_times": {"this_property": ["r²SCAN relaxation in a fixed cell, 9 runs (40 atoms, 72 k-points): from 26 s (3 steps) to 78 s (5 steps) on 16 vCPUs (AMD EPYC), summing to 7.9 min.", "r²SCAN single point with band energies, 3 runs (40 atoms, 3×3×3 k-mesh, bands at 46 k-points): 28 to 34 s each on 16 vCPUs (AMD EPYC), summing to 93 s.", "Together these used 2.5 vCPU-hours."]}}